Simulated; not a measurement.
{"formula": "SrMgH4", "space_group": "Cmc2_1", "property": "Seebeck coefficient against doping and temperature", "of": {"carriers": "holes"}, "method": {"name": "Boltzmann equation at a constant relaxation time, on HSE06's bands with spin–orbit coupling, as our own script fitted them to its levels and r²SCAN's", "program": "The DFT code and BoltzTraP2 26.3.1", "known_error": "In our only tests with gaps over 1 eV in r²SCAN, on three oxides and TiCoSb, whose gaps reach 2.2 eV, it fell short of all 14 measured coefficients, typically by a third."}, "notes": ["BoltzTraP2 interpolated the bands from 242 k-points that symmetry leaves distinct, and misses further points near the edges by about 1 meV.", "Each mass is that of one parabolic band with as many holes and the same conductivity or Seebeck coefficient.", "The values without an axis are for grains of all orientations side by side.", "While one sign of carrier conducts, the coefficient depends on how the relaxation time changes with energy, and not on its length. The second set of values has scattering in proportion to the density of states, which in doped crystals missed measurements by more, nearly always falling short, and sometimes had the wrong sign.", "Doping only moves the Fermi level in the static crystal's bands, which is crude at 10²¹ per cm³. Phonon drag and polarons are left out, and whether the crystal can be so doped or so heated isn't calculated.", "The remaining notes are on the crystal's structure and ground state.", "The gap in r²SCAN is typically 20 to 30% too narrow, by our tests."], "caution": "The crystal's structure or ground state is in some doubt; see the notes after the results.", "structure": {"cell": {"a": 3.956, "b": 13.513, "c": 5.562}, "sites": [["Sr", "4a", 0, 0.1515, 0], ["Mg", "4a", 0, 0.4153, 0.0444], ["H", "4a", 0, 0.0752, 0.5733], ["H", "4a", 0, 0.3, 0.2464], ["H", "4a", 0, 0.3338, 0.7682], ["H", "4a", 0, 0.4616, 0.3858]], "relaxed_in": "r²SCAN", "starting_structure": "a calculated one from the Materials Project"}, "values": {"net_doping_per_cm3": [1e+18, 1e+19, 1e+20, 1e+21], "seebeck_coefficient_microvolt_per_K": {"300 K": [468, 274, 109, 55], "600 K": [580, 383, 205, 93], "900 K": [658, 460, 273, 122]}, "seebeck_coefficient_with_scattering_by_density_of_states_microvolt_per_K": {"300 K": [415, 224, 66, 22], "600 K": [503, 307, 123, 38], "900 K": [563, 365, 177, 59]}, "seebeck_coefficient_by_axis_microvolt_per_K": {"a": {"300 K": [471, 276, 114, 70], "600 K": [600, 404, 229, 113], "900 K": [689, 492, 304, 142]}, "b": {"300 K": [468, 274, 106, 39], "600 K": [567, 370, 187, 70], "900 K": [632, 435, 245, 95]}, "c": {"300 K": [466, 272, 106, 42], "600 K": [568, 372, 190, 74], "900 K": [637, 440, 251, 102]}}, "conductivity_over_relaxation_time_1e18_per_ohm_m_s": {"300 K": [0.033, 0.33, 3.1, 27], "600 K": [0.031, 0.31, 3.0, 25], "900 K": [0.028, 0.28, 2.8, 24]}, "conductivity_over_relaxation_time_by_axis_1e18_per_ohm_m_s": {"a": {"300 K": [0.034, 0.34, 3.3, 40], "600 K": [0.034, 0.34, 3.5, 40], "900 K": [0.036, 0.36, 3.6, 39]}, "b": {"300 K": [0.034, 0.33, 3.2, 20], "600 K": [0.03, 0.3, 2.8, 18], "900 K": [0.025, 0.25, 2.4, 17]}, "c": {"300 K": [0.031, 0.31, 2.9, 19], "600 K": [0.028, 0.28, 2.6, 18], "900 K": [0.024, 0.24, 2.3, 17]}}, "fermi_level_below_the_valence_band_top_eV": {"300 K": [-0.08, -0.01, 0.09, 0.3], "600 K": [-0.21, -0.09, 0.05, 0.28], "900 K": [-0.38, -0.2, 0.0, 0.26]}, "conductivity_mass_in_electron_masses": {"300 K": [0.85, 0.85, 0.9, 1.1], "600 K": [0.91, 0.92, 0.95, 1.1], "900 K": [0.99, 1.0, 1.0, 1.2]}, "seebeck_mass_in_electron_masses": {"300 K": [0.82, 0.83, 0.86, 1.9], "600 K": [0.97, 0.98, 1.1, 1.7], "900 K": [1.2, 1.2, 1.3, 1.5]}, "highest_power_factor_over_relaxation_time_1e10_W_per_m_K2_s": {"300 K": 8.3, "600 K": 23, "900 K": 36}, "doping_at_that_power_factor_per_cm3": {"300 K": 9e+20, "600 K": 8e+20, "900 K": 8e+20}, "seebeck_coefficient_at_that_power_factor_microvolt_per_K": {"300 K": 60, "600 K": 103, "900 K": 134}, "with_a_coefficient_of_at_least_100_microvolt_per_K": {"highest_power_factor_over_relaxation_time_1e10_W_per_m_K2_s": {"300 K": 3.7}, "doping_at_that_power_factor_per_cm3": {"300 K": 7e+19}, "seebeck_coefficient_at_that_power_factor_microvolt_per_K": {"300 K": 126}}, "gap_of_these_bands_eV": 3.7}, "ground_state": {"method": "r²SCAN", "program": "dft", "energy_above_hull_meV_per_atom": 0, "magnetic_order": "none"}, "notes_on_the_results": {"notes": ["The bands are r²SCAN's, corrected by a fit to HSE06's own levels at 65 k-points. Near the edges the fit misses a point that is left out of it by about 6 meV, on average.", "The bands have a gap of 3.70 eV, against a gap of 3.20 eV in r²SCAN with spin–orbit coupling.", "Within 0.3 eV of their top, the valence bands have maxima at the zone-boundary point k = (0, 1, 0) (one valley), at a point near k = (0, 0, 0.4) (2 valleys, 0.20 eV lower) and at the zone-boundary point k = (0, 0, 0.5) (one valley, in one spin–orbit branch, 0.26 eV lower). Here k is in the reciprocal axes of the conventional cell. Valleys with a barrier of under 15 meV between them count as one. Where the coupling parts the spins, a valley that is named for a point may lie beside it.", "The highest power factor is sought among the dopings of 10¹⁷ to 10²¹ per cm³ that give the coefficient the carriers' own sign, and leave the Fermi level within 0.5 eV of the gap. At 300 K its coefficient is under 100 μV/K in size, so the carriers' own conduction of heat would leave a poor thermoelectric.", "The remaining notes are on the crystal's structure and ground state.", "Learned potentials relaxed some other structures of this formula and put them higher, and DFT didn't calculate them, so one may still be lower."]}, "run_times": {"this_property": ["r²SCAN+SOC single point with band energies, 5 runs (12 atoms, 72 k-points): from 6 s (bands at 6 k-points) to 16 s (bands at 195 k-points) on 16 vCPUs (AMD EPYC), summing to 46 s.", "Gaussian-process model of a hybrid's correction to the bands, 3 runs: 1 to 2 s each on 4 vCPUs, summing to 4 s.", "HSE06+SOC single point with band energies, 2 runs (12 atoms, 48 k-points, light settings): 62 s (bands at 20 k-points) and 69 s (bands at 28 k-points) on 16 vCPUs (AMD EPYC).", "BoltzTraP2, band interpolation and Boltzmann transport (12 atoms, 14 bands, 242 irreducible k-points): 7 s on 4 vCPUs (Intel Xeon).", "BoltzTraP2, band interpolation and search for valleys (12 atoms, 14 bands, 242 irreducible k-points): 3 s on 4 vCPUs (Intel Xeon).", "Together these used 48 vCPU-minutes."]}}